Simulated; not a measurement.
{"material": "amorphous SiO₂/largely crystalline HfO₂ with an oxide layer of 75% Eu and 25% Ga", "family": "dipole layers between amorphous silica and largely crystalline hafnia", "design": {"dopant": "Ga", "codopant": "Eu", "share": 75}, "added_cations_1e14_per_cm2": {"Eu": 5.44, "Ga": 1.81}, "method": "Learned potentials made this structure. NEP89 quenched the two films, and PET-MAD relaxed them, and then, with every mass set to 25 u, melted the middle of the stack at 5000 K, held it at 3200 K for 4.5 ps, cooled it to 1400 K in 9 ps and then to 100 K, and relaxed it. r²SCAN in VASP at 420 eV (PAW, Γ point, dipole correction) then relaxed it for up to 12 steps, towards 0.12 eV/Å. Atoms tagged 0 stayed where the potentials put them, and those tagged 2 moved as one body. A threshold shift is the vacuum step of a blank, which is the same stack with a layer of HfO₂, less this stack's. The learned potential is poor for open 4f shells, so it melted Y in place of Eu, and only the DFT relaxation tells the two apart. There Eu is trivalent, with its 4f electrons held in the core, so their levels are left out of the gap. Our DFT code has no PAW file of Eu, Gd or Yb with 4f in the core, so VASP calculated these cells. The undoped ones are our DFT code's.", "check_against_measurements": "This method missed its check: for six elements, differences between mean shifts were 0.32 V off, where 0.25 was allowed and predicting no change gives 0.44. That supports a large change's direction, and not its size. The other quantities are unchecked. No measured shift was compared for Eu. No measured shift was compared for Ga.", "limits": "There is no silicon channel, gate metal or fixed charge, and the layer was put at the interface by hand. The potentials have no explicit long-range electrostatics. PET-MAD's energies favour large dipoles more than r²SCAN's do, so it probably exaggerates differences between layers. The slab's free faces can set its gap. The melt's height is fixed by an assumed volume for each oxide, which the added thickness mostly repeats.", "note": "This is one small glass. Its step scatters from glass to glass by 0.6 to 1.2 V, depending on the layer, so only the mean of many is a prediction. A state's shares are of its weight inside VASP's PAW spheres, and another division would give other shares.", "zero_of_the_shifts": "The blank only adds HfO₂ to HfO₂, which should shift nothing, yet its vacuum step lies 0.26 ± 0.05 V from that of the stack with no layer, for an unknown cause. So the zero of these shifts is unsure by about that much, and those from the blank were mostly more negative than the measured ones.", "threshold_shift_of_all_cells_V": {"mean": -0.338, "standard_error": 0.074, "cells": 128, "mean_from_the_stack_with_no_layer": -0.073}, "r2SCAN": {"vacuum_step_hafnia_less_silica_eV": 0.473, "slab_gap_eV": 3.516, "highest_filled_state_shares": {"O": 0.94, "Si": 0.0, "Hf": 0.06, "Eu": 0.0, "Ga": 0.0}, "lowest_empty_state_shares": {"O": 0.38, "Si": 0.19, "Hf": 0.01, "Eu": 0.39, "Ga": 0.04}, "threshold_shift_V": -2.334, "largest_force_left_eV_per_angstrom": 0.085, "dopants": {"Eu": {"effective_coordination_number": 4.76, "oxygen_bond_angstrom": 2.263, "share_of_its_oxygens_on_Si": 0.32, "share_of_its_oxygens_on_Hf": 0.71}, "Ga": {"effective_coordination_number": 4.17, "oxygen_bond_angstrom": 1.887, "share_of_its_oxygens_on_Si": 0.33, "share_of_its_oxygens_on_Hf": 0.89}}, "Si_O_Si_bridges": 41, "oxygens_on_one_Si": 14, "O_O_bonds": 0}, "structure_from_the_learned_potentials": {"cell_angstrom": [10.5, 10.5, 29.0], "elements": "O O O O Si O Si O O O O O Si O O Si Si Si O Si Si O O O Si O Si O O Si O O O Si O O O O O Si Si O O Si O O O O O Si Si O O O O O O Si Si O Si O O O Si Si O O Si O O Si O Hf Hf O O O O O O O O O O O O Hf O O Hf Hf O O O Hf Hf O O Hf O Hf Hf O Hf Hf Hf Hf O O Hf O Hf O O O O O O O O O O Hf O O O O Hf Hf Hf Hf O O O O Hf O Hf O O Hf O O O Eu O Ga Eu Ga O Eu Eu O O O O O O O Eu O Eu O", "tags": "01001111001000010100011011110001001000001110110010001011111100011010110121211222221112211222122211121112112111222212111121112122211212222221211111111111111111111111", "positions_angstrom": [[7.958, 3.794, 7.572], [6.103, 8.375, 9.862], [5.118, 6.359, 5.271], [9.864, 5.05, 6.021], [2.879, 9.729, 9.52], [0.967, 2.871, 9.849], [8.88, 4.921, 13.073], [5.922, 0.228, 11.757], [9.252, 0.925, 7.723], [0.346, 1.408, 5.59], [5.007, 4.084, 11.812], [6.62, 9.999, 7.585], [1.799, 3.466, 8.534], [5.679, 4.941, 7.36], [5.818, 0.955, 5.412], [0.366, 7.267, 13.543], [1.825, 1.175, 6.267], [7.082, 7.547, 10.829], [1.164, 7.209, 6.478], [4.845, 2.131, 5.963], [5.746, 4.946, 5.728], [6.304, 4.052, 9.634], [8.341, 0.596, 12.686], [1.703, 10.051, 6.273], [1.034, 1.359, 10.537], [2.554, 6.373, 10.054], [1.831, 6.739, 16.132], [7.869, 4.495, 11.819], [5.318, 7.782, 7.601], [0.31, 5.913, 7.052], [3.46, 8.271, 5.926], [9.401, 6.476, 13.156], [8.858, 8.914, 8.752], [5.643, 9.071, 8.534], [3.72, 4.346, 14.694], [2.117, 8.838, 8.352], [7.311, 4.863, 5.263], [4.976, 3.59, 5.211], [1.847, 2.175, 7.555], [2.095, 8.552, 6.753], [9.516, 7.54, 9.314], [7.663, 1.066, 19.813], [7.823, 0.343, 10.038], [9.296, 1.217, 6.093], [0.708, 6.539, 14.963], [3.309, 3.848, 8.922], [4.357, 10.012, 8.852], [9.771, 6.56, 8.078], [8.326, 6.807, 10.138], [6.4, 3.652, 8.044], [5.002, 7.804, 6.001], [8.697, 2.614, 5.517], [0.285, 7.777, 10.247], [8.28, 0.032, 5.544], [10.394, 0.354, 9.93], [7.613, 8.702, 11.815], [2.659, 8.819, 10.865], [9.083, 0.023, 9.068], [7.484, 10.367, 11.575], [1.454, 6.864, 12.385], [6.719, 10.214, 5.948], [3.318, 1.574, 5.69], [5.481, 2.404, 7.473], [0.947, 1.258, 12.154], [6.97, 3.35, 14.93], [8.514, 4.124, 6.075], [2.406, 0.7, 9.933], [6.064, 8.851, 5.323], [6.4, 4.614, 11.216], [6.308, 7.521, 16.203], [1.253, 4.799, 7.785], [1.74, 7.438, 10.905], [6.249, 2.479, 21.965], [1.356, 8.779, 18.903], [7.714, 2.477, 23.358], [5.943, 1.605, 17.596], [4.891, 4.016, 20.094], [0.996, 5.979, 21.968], [0.996, 9.484, 21.965], [0.999, 2.482, 21.975], [8.972, 9.492, 21.767], [3.76, 7.733, 23.724], [2.173, 0.287, 18.509], [3.539, 2.696, 17.571], [10.343, 8.095, 20.036], [6.566, 4.225, 23.787], [3.723, 9.494, 21.769], [0.513, 1.015, 17.329], [4.502, 5.934, 17.813], [3.758, 4.231, 23.735], [5.136, 7.728, 22.258], [7.719, 5.976, 23.357], [5.934, 2.598, 13.936], [1.321, 7.732, 23.777], [8.974, 2.48, 21.776], [5.13, 0.73, 22.257], [4.663, 8.691, 15.648], [1.978, 5.23, 16.834], [8.124, 2.274, 15.214], [10.38, 0.732, 22.26], [9.161, 1.739, 17.658], [8.817, 9.553, 19.619], [4.092, 0.581, 17.687], [6.572, 7.727, 23.783], [6.231, 7.815, 18.465], [5.259, 0.499, 13.555], [7.719, 9.481, 23.354], [6.174, 2.391, 19.466], [10.262, 0.706, 20.176], [9.678, 5.545, 17.902], [2.468, 5.979, 23.354], [6.246, 9.479, 21.968], [2.467, 2.481, 23.362], [9.006, 4.231, 23.731], [2.248, 4.674, 19.479], [1.315, 0.729, 23.786], [4.757, 9.164, 17.68], [3.254, 7.26, 15.556], [10.132, 4.303, 20.158], [3.348, 10.462, 15.931], [9.006, 0.729, 23.732], [7.857, 7.71, 19.846], [7.455, 9.409, 18.092], [8.565, 5.728, 19.627], [6.563, 0.73, 23.783], [2.536, 7.507, 19.682], [3.757, 0.732, 23.731], [1.318, 4.233, 23.789], [10.384, 7.732, 22.255], [9.318, 2.436, 19.595], [3.772, 6.005, 19.673], [10.382, 4.229, 22.263], [6.13, 10.243, 15.198], [8.973, 5.982, 21.771], [9.011, 7.733, 23.724], [3.726, 5.977, 21.771], [2.468, 9.484, 23.352], [3.724, 2.484, 21.776], [5.131, 4.226, 22.262], [10.154, 9.807, 17.963], [6.247, 5.975, 21.972], [3.999, 4.41, 16.622], [5.16, 7.5, 20.112], [4.603, 1.118, 19.803], [0.784, 2.754, 18.436], [2.756, 2.584, 19.764], [1.319, 7.816, 17.208], [0.794, 4.679, 18.328], [7.555, 0.551, 16.68], [4.26, 3.334, 13.345], [0.471, 8.858, 13.7], [4.275, 5.565, 9.394], [9.806, 1.776, 13.64], [6.209, 4.134, 16.15], [7.761, 4.739, 14.325], [7.083, 5.969, 18.277], [0.599, 1.001, 15.332], [10.001, 3.835, 13.2], [3.589, 1.608, 13.319], [6.076, 6.253, 11.123], [7.721, 5.909, 16.319], [7.707, 3.782, 19.537], [2.071, 10.392, 13.919], [4.104, 9.368, 13.726]]}, "structure_after_r2SCAN": {"cell_angstrom": [10.5, 10.5, 29.0], "elements": "O O O O Si O Si O O O O O Si O O Si Si Si O Si Si O O O Si O Si O O Si O O O Si O O O O O Si Si O O Si O O O O O Si Si O O O O O O Si Si O Si O O O Si Si O O Si O O Si O Hf Hf O O O O O O O O O O O O Hf O O Hf Hf O O O Hf Hf O O Hf O Hf Hf O Hf Hf Hf Hf O O Hf O Hf O O O O O O O O O O Hf O O O O Hf Hf Hf Hf O O O O Hf O Hf O O Hf O O O Eu O Ga Eu Ga O Eu Eu O O O O O O O Eu O Eu O", "tags": "01001111001000010100011011110001001000001110110010001011111100011010110121211222221112211222122211121112112111222212111121112122211212222221211111111111111111111111", "positions_angstrom": [[7.958, 3.794, 7.572], [6.093, 8.343, 9.849], [5.118, 6.359, 5.271], [9.864, 5.05, 6.021], [2.878, 9.736, 9.52], [0.964, 2.883, 9.838], [8.882, 4.974, 13.05], [5.909, 0.241, 11.748], [9.252, 0.925, 7.723], [0.346, 1.408, 5.59], [4.995, 4.121, 11.774], [6.62, 9.999, 7.585], [1.799, 3.466, 8.534], [5.679, 4.941, 7.36], [5.818, 0.955, 5.412], [0.329, 7.319, 13.527], [1.825, 1.175, 6.267], [7.086, 7.558, 10.843], [1.164, 7.209, 6.478], [4.845, 2.131, 5.963], [5.746, 4.946, 5.728], [6.34, 4.044, 9.633], [8.326, 0.642, 12.676], [1.703, 10.051, 6.273], [1.042, 1.372, 10.524], [2.463, 6.379, 10.026], [1.823, 6.856, 16.103], [7.898, 4.484, 11.794], [5.318, 7.782, 7.601], [0.31, 5.913, 7.052], [3.46, 8.271, 5.926], [9.371, 6.538, 13.123], [8.858, 8.914, 8.752], [5.643, 9.071, 8.534], [3.732, 4.438, 14.69], [2.117, 8.838, 8.352], [7.311, 4.863, 5.263], [4.976, 3.59, 5.211], [1.847, 2.175, 7.555], [2.095, 8.552, 6.753], [9.505, 7.54, 9.314], [7.704, 1.202, 19.786], [7.825, 0.353, 10.031], [9.296, 1.217, 6.093], [0.688, 6.594, 14.942], [3.317, 3.842, 8.906], [4.357, 10.012, 8.852], [9.771, 6.56, 8.078], [8.313, 6.808, 10.126], [6.4, 3.652, 8.044], [5.002, 7.804, 6.001], [8.697, 2.614, 5.517], [0.254, 7.822, 10.256], [8.28, 0.032, 5.544], [10.405, 0.363, 9.914], [7.618, 8.73, 11.799], [2.645, 8.825, 10.857], [9.086, 0.024, 9.072], [7.471, 10.395, 11.576], [1.433, 6.895, 12.386], [6.719, 10.214, 5.948], [3.318, 1.574, 5.69], [5.481, 2.404, 7.473], [0.973, 1.289, 12.129], [6.96, 3.449, 14.933], [8.514, 4.124, 6.075], [2.405, 0.712, 9.896], [6.064, 8.851, 5.323], [6.42, 4.611, 11.218], [6.371, 7.657, 16.183], [1.253, 4.799, 7.785], [1.702, 7.461, 10.907], [6.274, 2.606, 21.938], [1.343, 8.884, 18.836], [7.739, 2.604, 23.331], [6.001, 1.678, 17.584], [4.93, 4.144, 20.075], [1.021, 6.107, 21.941], [1.021, 9.611, 21.938], [1.024, 2.61, 21.948], [8.997, 9.62, 21.74], [3.785, 7.86, 23.697], [2.196, 0.373, 18.427], [3.626, 2.817, 17.543], [10.373, 8.233, 20.013], [6.591, 4.352, 23.76], [3.748, 9.621, 21.741], [0.512, 1.145, 17.359], [4.553, 6.048, 17.802], [3.783, 4.358, 23.708], [5.161, 7.855, 22.231], [7.744, 6.104, 23.33], [5.938, 2.682, 13.926], [1.346, 7.859, 23.75], [8.999, 2.608, 21.748], [5.155, 0.857, 22.23], [4.73, 8.791, 15.645], [2.02, 5.364, 16.814], [8.133, 2.396, 15.198], [10.405, 0.86, 22.233], [9.19, 1.932, 17.64], [8.815, 9.648, 19.64], [4.166, 0.686, 17.68], [6.596, 7.855, 23.756], [6.244, 7.894, 18.464], [5.279, 0.571, 13.557], [7.744, 9.608, 23.327], [6.205, 2.516, 19.444], [10.302, 0.844, 20.142], [9.72, 5.702, 17.899], [2.493, 6.107, 23.327], [6.271, 9.606, 21.941], [2.492, 2.608, 23.335], [9.031, 4.359, 23.704], [2.283, 4.814, 19.463], [1.34, 0.857, 23.759], [4.784, 9.257, 17.653], [3.226, 7.437, 15.534], [10.159, 4.43, 20.132], [3.505, 10.616, 15.882], [9.03, 0.856, 23.705], [7.881, 7.792, 19.846], [7.413, 9.514, 18.181], [8.583, 5.838, 19.617], [6.588, 0.857, 23.756], [2.566, 7.625, 19.52], [3.782, 0.86, 23.704], [1.343, 4.361, 23.762], [10.408, 7.86, 22.228], [9.335, 2.565, 19.586], [3.804, 6.12, 19.654], [10.407, 4.356, 22.236], [6.198, 10.304, 15.141], [8.998, 6.11, 21.744], [9.036, 7.861, 23.697], [3.751, 6.104, 21.744], [2.492, 9.611, 23.325], [3.748, 2.612, 21.749], [5.156, 4.353, 22.235], [10.091, 9.952, 17.941], [6.272, 6.103, 21.945], [4.047, 4.53, 16.615], [5.176, 7.608, 20.096], [4.659, 1.224, 19.782], [0.812, 2.89, 18.402], [2.75, 2.668, 19.754], [1.224, 7.944, 17.129], [0.824, 4.818, 18.326], [7.663, 0.576, 16.681], [4.244, 3.391, 13.352], [0.403, 8.908, 13.66], [4.275, 5.594, 9.468], [9.83, 1.842, 13.668], [6.209, 4.254, 16.134], [7.748, 4.809, 14.273], [7.143, 6.084, 18.236], [0.619, 1.065, 15.381], [10.044, 3.932, 13.174], [3.599, 1.664, 13.295], [6.112, 6.261, 11.176], [7.889, 6.073, 16.274], [7.73, 3.901, 19.514], [2.104, 10.423, 13.944], [4.161, 9.433, 13.711]]}, "run_times": ["melt and quench of 2 cells with the learned potential PET-MAD, 64 runs (164 atoms): 2,820 to 4,438 s each on 4 vCPUs (AMD EPYC, Intel Xeon).", "r²SCAN relaxation in VASP, 128 runs (164 atoms): 998 to 4,667 s each on 16 vCPUs (AMD EPYC, Intel Xeon).", "HSE06 single point in VASP, 4 runs (164 atoms): 1,735 to 1,908 s each on 16 vCPUs (AMD EPYC, Intel Xeon)."]}